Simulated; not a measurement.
{"formula": "Y6GeTe5", "space_group": "C2/m", "property": "band gap", "method": {"name": "HSE06, without phonons or spin–orbit coupling, but for the values that name the coupling", "program": "dft", "known_error": "In our tests HSE06 closed several narrow gaps, of up to 0.3 eV, and an optical one of 0.75 eV. A zero can also be false where the real crystal has a lower symmetry."}, "notes": ["The calculation keeps the crystal's symmetry, so it could miss a gap that needs orbitals or charges to order, or atoms to pair."], "values": {"band_gap_eV": 0.0, "band_gap_with_spin_orbit_eV": 0.0}, "structure": {"cell": {"a": 7.491, "b": 12.954, "c": 7.475, "beta": 109.43}, "sites": [["Y", "4i", 0.2261, 0, 0.7615], ["Y", "8j", 0.2303, 0.1541, 0.2319], ["Ge", "2a", 0, 0, 0], ["Te", "2d", 0, 0.5, 0.5], ["Te", "4g", 0, 0.3352, 0], ["Te", "4h", 0, 0.1751, 0.5]], "relaxed_in": "r²SCAN+rVV10", "starting_structure": "a calculated one from the Alexandria database"}, "ground_state": {"method": "r²SCAN+rVV10", "program": "dft", "energy_above_hull_meV_per_atom": 0, "band_gap_eV": 0.0, "band_gap_with_spin_orbit_eV": 0.0, "magnetic_order": "none"}, "notes_on_the_results": {"notes": ["When HSE06 is made self-consistent with spin–orbit coupling, there is still no gap."]}, "run_times": {"this_property": ["HSE06 single point with band energies (12 atoms, 60 k-points, bands at 10 k-points): 32 s on 32 vCPUs (AMD EPYC).", "r²SCAN+SOC single point with band energies (12 atoms, 100 k-points, with a search for the band edges over many further k-points): 30 s on 16 vCPUs (AMD EPYC).", "HSE06+SOC single point with band energies (12 atoms, 60 k-points, bands at 3 k-points): 7.5 min on 16 vCPUs (AMD EPYC).", "r²SCAN single point (12 atoms, 3×3×3 k-mesh): 10 s on 4 vCPUs (AMD EPYC).", "r²SCAN single point (12 atoms, 288 k-points): 14 s on 16 vCPUs (AMD EPYC).", "r²SCAN single point with band energies (12 atoms, 135 k-points, bands at 211 k-points): 22 s on 16 vCPUs (AMD EPYC).", "Together these used 2.6 vCPU-hours."]}}